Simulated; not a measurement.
{"formula": "Sc2MgPt2", "space_group": "P4/mbm", "property": "plasma frequency and Fermi velocity", "method": {"name": "r²SCAN", "program": "The DFT code and BoltzTraP2 26.3.1", "known_error": "In our tests on 28 metals, its plasma frequencies missed the measured ones by 13% in the median and were mostly too high, most of all in the magnets Fe and FeSn, at 1.7 and 2.6 times the measured."}, "notes": ["BoltzTraP2 interpolated the bands from 720 irreducible k-points. The sums over the Fermi surface are at 300 K, without spin–orbit coupling. The plasma frequency is Drude's, unscreened. All electrons are taken to have one mean free path λ, which isn't calculated. Correlations that make electrons heavier are left out."], "values": {"plasma_frequency_eV": 4.27, "rms_fermi_velocity_1e5_m_per_s": 4.01, "resistivity_times_mean_free_path_1e-16_ohm_m2": 12.8, "lowest_plasma_frequency_eV": 3.55, "highest_plasma_frequency_eV": 4.59, "resistivity_times_mean_free_path_along_best_axis_1e-16_ohm_m2": 12.0, "resistivity_times_mean_free_path_along_worst_axis_1e-16_ohm_m2": 14.9}, "structure": {"cell": {"a": 7.432, "c": 3.447}, "sites": [["Sc", "4g", 0.1586, 0.6586, 0], ["Mg", "2b", 0, 0, 0.5], ["Pt", "4h", 0.3602, 0.8602, 0.5]], "relaxed_in": "r²SCAN", "starting_structure": "a calculated one from the Open Quantum Materials Database"}, "ground_state": {"method": "r²SCAN", "program": "dft", "energy_above_hull_meV_per_atom": 19, "magnetic_order": "none"}, "notes_on_the_results": {"notes": ["The plasma frequency is 4.59 eV in the ab plane and 3.55 along c, with a root mean square of 4.27. On their own k-mesh, these sums have 0.83 states per eV and atom at the Fermi level.", "The resistivity times λ is 12.0 × 10⁻¹⁶ Ω m² in the ab plane and 14.9 along c, with a harmonic mean of 12.8."]}, "run_times": {"this_property": ["r²SCAN single point with band energies (10 atoms, 224 k-points, bands at 54 k-points): 17 s on 4 vCPUs (AMD EPYC).", "r²SCAN single point with band energies, 6 runs (10 atoms, 224 k-points): from 11 s (bands at 120 k-points) to 22 s (bands at 720 k-points) on 16 vCPUs (AMD EPYC), summing to 91 s.", "BoltzTraP2, band interpolation and Boltzmann transport, 4 runs (10 atoms, 10 bands): from 7 s (120 irreducible k-points) to 11 s (720 irreducible k-points) on 4 vCPUs (AMD EPYC), summing to 36 s.", "Together these used 28 vCPU-minutes."]}}